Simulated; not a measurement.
{"film": "amorphous SiOₓ with x = 1.5", "gas": "H₂", "bond": "Si–O", "reaction": "Si–O + H₂ → Si–H + H–O", "method": "Plane-wave PAW DFT in VASP 6.6.1, at Γ, in fixed periodic cells with one molecule and no spin. The learned potential PET-MAD, with D3(BJ), proposed paths from each bond's roomiest sides, chose the bonds that DFT repeats, and chose the optimiser's steps. r²SCAN+rVV10 converged every minimum and saddle on its own forces at 400 eV, and relaxed down both sides of each saddle. Vibrations, and the energies that an outcome or a doubt quotes, are also at those settings. The other energies are single points at those structures, at 600 eV and with harder PAW datasets for most non-metals, in r²SCAN+rVV10, r²SCAN, rev-vdW-DF2 and PBE0-D3(BJ), of which the last three may prefer other structures. The top and the products were also tried as a triplet and with opposed spins, in r²SCAN+rVV10.", "cells": "The film is modelled by 5 periodic cells, with no surface, which were chosen from 12 for a low energy and a wide gap. Each was built from chosen groups, with no dangling bond, by Wooten, Winer and Weaire's bond switching on our own rough springs, at a chosen 2.2 g/cm³, so its chemistry is assumed, and a deposited film has more defects. The learned potential PET-MAD-S 1.6 then relaxed each, with or without a brief anneal, and kept whichever of 60 or more local disturbances lowered it, and r²SCAN+rVV10 relaxed it to zero stress. This record uses 3 of them, with their atoms relaxed again in VASP.", "atoms_in_a_cell": {"Si": 44, "O": 66}, "check_against_measurements": "These reactions missed our check against the literature, which is thin, and covers only H₂O and H₂ at Si–O, Ge–O, Si–Si and Si–N. With zero-point energies, r²SCAN+rVV10's lowest energies of reaction were 0.5 to 1.6 eV under four measured enthalpies, in silica, a sodium silicate and amorphous silicon, with one sign right. That mean error of 1.1 eV, or 530% of their size, misses both our first mark of 35% and the looser 0.3 eV that replaced it. Looking afterwards, we found each measured value between our lowest and typical ones, so these quickly made cells' most strained bonds are probably weaker than those that such measurements see. Only two of three measured orders were right, as H₂ came out harder to free from silicon than from its nitride. Two barriers met their mark of 25% on average, which says little: H₂'s release from silicon was 36% too high, and SiO₂'s typical barrier for H₂O matched a value that a model only extrapolates from the growth of cracks.", "known_errors": "In 14 such reactions of small molecules, all four functionals put the top too low against CCSD(T), by 0.16 to 0.23 eV on average (12 to 18%). So their agreement doesn't bound the error, and a rate may be 10³ to 10⁴ times too high at 25 °C, though tunnelling would raise the true one. Their energies of reaction were 0.03 to 0.05 eV off (4 to 8%). At 26 bonds in films, none of them a sulphide or selenide, our second DFT code agreed in r²SCAN+rVV10 to about 0.01 eV (1 to 2%). So did a 2×2×2 mesh, but for In₂O₃ and silicon's Si–Si, where it was 0.05 to 0.08 eV higher (3 to 13%). The search can miss the molecule's lowest pose near a bond, which leaves a barrier too low. The rest is by the learned potential. In a cell twice as wide, tops moved by 0.05 eV on average (3%) and products by 0.08 eV (13%), mostly down. The choice of random bonds leaves a typical value unsure by about 0.2 eV (11% of a top, and 27% of an energy of reaction), and a lowest value depends on these cells' few most strained bonds. In eight cases of silicon's compounds with no metal, a search with twice the effort moved no lowest or median top or energy of reaction by over 0.07 eV (7% of their mean size).", "definitions": "The molecule H–Y splits across one of the film's bonds M–X, to give M–Y and X–H. Here M is Si, X is O, and Y is the molecule's other H. Energies over the free gas include the strain of making room in a cell of fixed volume, which a surface would spare, and which can outweigh the bonds' own energies in a dense film or for a large molecule. The molecule reacts alone, inside the film. A second molecule, a surface, a charge or a radical can lower the barrier greatly. Other reactions, as where H goes to an atom that isn't bonded to M, weren't searched, and may be easier or end lower. These products too may lie lower once they have moved further apart. The top is the path's highest saddle, and the barrier counts from the lowest minimum found before it, which is usually the intact molecule near the bond or bound to M. Its way through the film to that minimum isn't included, and may be the slower step. The potential also proposed other forms of the molecule and of the products near the path's two ends, and the ways between those and the path weren't followed. The energy of reaction is that of the products' lowest form found. Where the film relaxed lower once the gas was taken away, energies count from that. Rates are for one bond, by harmonic transition-state theory, with no tunnelling or back reaction. Only the molecule, M, X and X's own H vibrate, none more softly than 60 cm⁻¹. A prefactor goes with the barrier as given, and so holds the zero-point term. The rate at 1 bar is the rate once there times the chance that a molecule is there, in equilibrium with an ideal gas, and free energies have each gas at 1 bar. The film needn't last at these temperatures.", "search": "The cells have 396 such bonds. The potential searched 24 at random, and 24 more whose tops or products were their cell's lowest in a quicker look at the rest. At the random ones it found a saddle at 24. Those counts aren't DFT's.", "summary_eV": {"the lowest top over the free gas": {"r²SCAN+rVV10": 1.81, "r²SCAN": 1.91, "rev-vdW-DF2": 1.78, "PBE0-D3(BJ)": 1.78}, "the barrier at the bond with the lowest top": {"r²SCAN+rVV10": 1.95, "r²SCAN": 1.96, "rev-vdW-DF2": 1.92, "PBE0-D3(BJ)": 1.94}, "the lowest energy of reaction": {"r²SCAN+rVV10": 0.6, "r²SCAN": 0.7, "rev-vdW-DF2": 0.62, "PBE0-D3(BJ)": 0.52}, "a typical top over the free gas": {"r²SCAN+rVV10": 2.65, "r²SCAN": 2.75, "rev-vdW-DF2": 2.59, "PBE0-D3(BJ)": 2.59, "note": "It's over 3 bonds. M and X stay bonded at 1 of them. A doubt at one of them: The path's own end is only 0.20 eV under its top, so the way on to the products' lowest form may pass higher."}, "a typical barrier": {"r²SCAN+rVV10": 2.63, "r²SCAN": 2.63, "rev-vdW-DF2": 2.53, "PBE0-D3(BJ)": 2.58, "note": "It's over 3 bonds. M and X stay bonded at 1 of them. A doubt at one of them: The path's own end is only 0.20 eV under its top, so the way on to the products' lowest form may pass higher."}, "a typical energy of reaction": {"r²SCAN+rVV10": 1.67, "r²SCAN": 1.77, "rev-vdW-DF2": 1.61, "PBE0-D3(BJ)": 1.58, "note": "It's over 3 bonds. M and X stay bonded at 1 of them."}}, "methods_agree_on": {"the sign of the lowest energy of reaction": true, "the sign of a typical energy of reaction": true, "the order of the bonds' tops": true, "the order of their energies of reaction": true}, "bonds": [{"cell": 1, "atoms_M_and_X": [31, 68], "chosen_for": "being typical", "outcome": "The path has one saddle.", "over_the_free_gas_and_the_bare_film_eV": {"before the top": {"r²SCAN+rVV10": -0.05, "r²SCAN": 0.05, "rev-vdW-DF2": 0.0, "PBE0-D3(BJ)": -0.04}, "top": {"r²SCAN+rVV10": 2.65, "r²SCAN": 2.74, "rev-vdW-DF2": 2.61, "PBE0-D3(BJ)": 2.58}, "products": {"r²SCAN+rVV10": 1.78, "r²SCAN": 1.89, "rev-vdW-DF2": 1.66, "PBE0-D3(BJ)": 1.7}}, "barrier_eV": {"r²SCAN+rVV10": 2.7, "r²SCAN": 2.69, "rev-vdW-DF2": 2.61, "PBE0-D3(BJ)": 2.63}, "r²SCAN+rVV10": {"zero-point_energies_to_add_eV": {"before the top": 0.09, "top": 0.13, "products": 0.24}, "top's_imaginary_wavenumber_with_the_rest_of_the_film_held_per_cm": 925, "bare_film": {"M's_neighbours_Å": "O 1.62, O 1.63, O 1.64, Si 2.35", "X's_neighbours_Å": "Si 1.62, Si 1.62", "angles_at_X_from_M_degrees": [148], "distances_Å": {"M–X": 1.62}, "Bader_charges": {"M": 2.52, "X": -1.63}, "gap_at_Γ_eV": {"r²SCAN+rVV10": 3.39, "PBE0-D3(BJ)": 5.01}}, "before the top": {"distances_Å": {"M–X": 1.62, "M–Y": 4.29, "Y–H": 0.74, "X–H": 3.5}, "Bader_charges": {"M": 2.47, "X": -1.63, "Y": 0.01, "H": -0.01}, "Y's_neighbours_Å": "H 0.74", "gap_at_Γ_eV": {"r²SCAN+rVV10": 3.38, "PBE0-D3(BJ)": 5.0}}, "top": {"distances_Å": {"M–X": 1.96, "M–Y": 1.63, "Y–H": 1.04, "X–H": 1.18}, "Bader_charges": {"M": 2.5, "X": -1.52, "Y": -0.54, "H": 0.47}, "gap_at_Γ_eV": {"r²SCAN+rVV10": 3.36, "PBE0-D3(BJ)": 4.97}}, "products": {"distances_Å": {"M–X": 2.33, "M–Y": 1.47, "Y–H": 3.16, "X–H": 0.97}, "Bader_charges": {"M": 2.49, "X": -1.46, "Y": -0.64, "H": 0.65}, "Y's_neighbours_Å": "Si 1.47", "gap_at_Γ_eV": {"r²SCAN+rVV10": 3.26, "PBE0-D3(BJ)": 4.86}}, "atoms_about_M_at_the_top_Å": "Si(M) 0.00 0.00 0.00; H(Y) -0.46 -1.54 0.26; O -0.83 0.32 -1.37; O -0.93 0.33 1.34; H(H) 0.41 -1.71 -0.28; O(X) 1.34 -1.19 -0.79; Si 1.61 1.67 0.52; Si 2.75 -2.01 -0.69; O -2.91 -2.09 0.06; O 2.64 -3.06 0.52; O 3.97 -1.00 -0.45; O -1.26 -4.15 -0.39; O 2.94 -2.72 -2.12", "rates": {"25 °C": {"log10_prefactor_per_s": 11.5, "log10_rate_once_there_per_s": -34.1, "log10_rate_at_1_bar_per_s": -39.4, "its_range_over_the_methods": [-40.9, -38.2], "free_energy_of_reaction_eV": 2.3}, "400 °C": {"log10_prefactor_per_s": 11.4, "log10_rate_once_there_per_s": -8.8, "log10_rate_at_1_bar_per_s": -13.8, "its_range_over_the_methods": [-14.5, -13.3], "free_energy_of_reaction_eV": 2.76}, "900 °C": {"log10_prefactor_per_s": 11.2, "log10_rate_once_there_per_s": -0.3, "log10_rate_at_1_bar_per_s": -5.1, "its_range_over_the_methods": [-5.5, -4.8], "free_energy_of_reaction_eV": 3.36}}}}, {"cell": 2, "atoms_M_and_X": [4, 92], "chosen_for": "a low top", "outcome": "The path has one saddle.", "over_the_free_gas_and_the_bare_film_eV": {"before the top": {"r²SCAN+rVV10": -0.14, "r²SCAN": -0.05, "rev-vdW-DF2": -0.14, "PBE0-D3(BJ)": -0.16}, "top": {"r²SCAN+rVV10": 1.81, "r²SCAN": 1.91, "rev-vdW-DF2": 1.78, "PBE0-D3(BJ)": 1.78}, "products": {"r²SCAN+rVV10": 0.97, "r²SCAN": 1.09, "rev-vdW-DF2": 1.04, "PBE0-D3(BJ)": 0.92}}, "barrier_eV": {"r²SCAN+rVV10": 1.95, "r²SCAN": 1.96, "rev-vdW-DF2": 1.92, "PBE0-D3(BJ)": 1.94}, "r²SCAN+rVV10": {"zero-point_energies_to_add_eV": {"before the top": 0.05, "top": 0.09, "products": 0.22}, "top's_imaginary_wavenumber_with_the_rest_of_the_film_held_per_cm": 862, "bare_film": {"M's_neighbours_Å": "O 1.65, O 1.66, Si 2.34, Si 2.40", "X's_neighbours_Å": "Si 1.63, Si 1.66", "angles_at_X_from_M_degrees": [147], "distances_Å": {"M–X": 1.66}, "Bader_charges": {"M": 1.79, "X": -1.64}, "gap_at_Γ_eV": {"r²SCAN+rVV10": 3.02, "PBE0-D3(BJ)": 4.58}}, "before the top": {"distances_Å": {"M–X": 1.66, "M–Y": 3.88, "Y–H": 0.75, "X–H": 2.64}, "Bader_charges": {"M": 1.72, "X": -1.64, "Y": 0.01, "H": -0.01}, "Y's_neighbours_Å": "H 0.75", "gap_at_Γ_eV": {"r²SCAN+rVV10": 3.02, "PBE0-D3(BJ)": 4.59}}, "top": {"distances_Å": {"M–X": 1.9, "M–Y": 1.75, "Y–H": 1.19, "X–H": 1.1}, "Bader_charges": {"M": 1.7, "X": -1.52, "Y": -0.57, "H": 0.54}, "gap_at_Γ_eV": {"r²SCAN+rVV10": 3.03, "PBE0-D3(BJ)": 4.59}}, "products": {"distances_Å": {"M–X": 3.17, "M–Y": 1.51, "Y–H": 1.55, "X–H": 0.97}, "Bader_charges": {"M": 1.54, "X": -1.46, "Y": -0.65, "H": 0.62}, "Y's_neighbours_Å": "Si 1.51", "gap_at_Γ_eV": {"r²SCAN+rVV10": 3.05, "PBE0-D3(BJ)": 4.6}}, "atoms_about_M_at_the_top_Å": "Si(M) 0.00 0.00 0.00; O 1.67 -0.14 -0.05; H(Y) -1.68 0.28 -0.42; O(X) -0.10 0.74 -1.75; H(H) -1.15 0.66 -1.41; Si -0.70 -2.16 0.45; Si -0.44 1.63 1.64; O -2.09 -1.95 1.26; Si 0.27 0.50 -3.37; O 0.97 -0.95 -3.46; O -1.16 0.60 -4.10; O 1.28 1.62 -3.96", "rates": {"25 °C": {"log10_prefactor_per_s": 10.5, "log10_rate_once_there_per_s": -22.5, "log10_rate_at_1_bar_per_s": -24.6, "its_range_over_the_methods": [-26.3, -24.0], "free_energy_of_reaction_eV": 1.49}, "400 °C": {"log10_prefactor_per_s": 10.3, "log10_rate_once_there_per_s": -4.3, "log10_rate_at_1_bar_per_s": -7.2, "its_range_over_the_methods": [-8.0, -7.0], "free_energy_of_reaction_eV": 1.95}, "900 °C": {"log10_prefactor_per_s": 10.1, "log10_rate_once_there_per_s": 1.7, "log10_rate_at_1_bar_per_s": -1.3, "its_range_over_the_methods": [-1.7, -1.1], "free_energy_of_reaction_eV": 2.56}}}}, {"cell": 2, "atoms_M_and_X": [29, 52], "chosen_for": "being typical", "outcome": "The path has one saddle. The products' lowest form is 0.76 eV under the path's own end. M and X stay bonded in the products.", "over_the_free_gas_and_the_bare_film_eV": {"before the top": {"r²SCAN+rVV10": 0.2, "r²SCAN": 0.3, "rev-vdW-DF2": 0.25, "PBE0-D3(BJ)": 0.18}, "top": {"r²SCAN+rVV10": 2.53, "r²SCAN": 2.64, "rev-vdW-DF2": 2.45, "PBE0-D3(BJ)": 2.51}, "products": {"r²SCAN+rVV10": 1.58, "r²SCAN": 1.68, "rev-vdW-DF2": 1.55, "PBE0-D3(BJ)": 1.46}}, "barrier_eV": {"r²SCAN+rVV10": 2.33, "r²SCAN": 2.34, "rev-vdW-DF2": 2.19, "PBE0-D3(BJ)": 2.33}, "r²SCAN+rVV10": {"zero-point_energies_to_add_eV": {"before the top": 0.12, "top": 0.14, "products": 0.25}, "top's_imaginary_wavenumber_with_the_rest_of_the_film_held_per_cm": 936, "bare_film": {"M's_neighbours_Å": "O 1.60, O 1.61, O 1.63, O 1.64", "X's_neighbours_Å": "Si 1.60, Si 1.63", "angles_at_X_from_M_degrees": [156], "distances_Å": {"M–X": 1.6}, "Bader_charges": {"M": 3.27, "X": -1.64}, "gap_at_Γ_eV": {"r²SCAN+rVV10": 3.02, "PBE0-D3(BJ)": 4.58}}, "before the top": {"distances_Å": {"M–X": 1.61, "M–Y": 3.19, "Y–H": 0.74, "X–H": 2.94}, "Bader_charges": {"M": 3.27, "X": -1.63, "Y": 0.01, "H": 0.0}, "Y's_neighbours_Å": "H 0.74", "gap_at_Γ_eV": {"r²SCAN+rVV10": 3.0, "PBE0-D3(BJ)": 4.56}}, "top": {"distances_Å": {"M–X": 1.8, "M–Y": 1.62, "Y–H": 1.21, "X–H": 1.1}, "Bader_charges": {"M": 3.22, "X": -1.54, "Y": -0.61, "H": 0.57}, "gap_at_Γ_eV": {"r²SCAN+rVV10": 2.9, "PBE0-D3(BJ)": 4.47}}, "products": {"distances_Å": {"M–X": 2.0, "M–Y": 1.48, "Y–H": 3.11, "X–H": 0.99}, "Bader_charges": {"M": 3.15, "X": -1.54, "Y": -0.66, "H": 0.69}, "Y's_neighbours_Å": "Si 1.48", "gap_at_Γ_eV": {"r²SCAN+rVV10": 2.97, "PBE0-D3(BJ)": 4.55}}, "atoms_about_M_at_the_top_Å": "Si(M) 0.00 0.00 0.00; H(Y) 1.59 0.33 -0.01; O -0.09 0.49 1.56; O 0.42 -1.54 -0.46; O -1.66 -0.07 -0.29; O(X) 0.19 1.38 -1.14; H(H) 1.22 1.17 -0.80; Si -0.31 2.55 -2.26; O 3.41 1.42 -1.54; O 0.04 4.02 -1.67", "rates": {"25 °C": {"log10_prefactor_per_s": 12.2, "log10_rate_once_there_per_s": -27.1, "log10_rate_at_1_bar_per_s": -37.4, "its_range_over_the_methods": [-39.3, -36.0], "free_energy_of_reaction_eV": 2.14}, "400 °C": {"log10_prefactor_per_s": 12.1, "log10_rate_once_there_per_s": -5.4, "log10_rate_at_1_bar_per_s": -13.0, "its_range_over_the_methods": [-13.8, -12.3], "free_energy_of_reaction_eV": 2.63}, "900 °C": {"log10_prefactor_per_s": 11.9, "log10_rate_once_there_per_s": 1.9, "log10_rate_at_1_bar_per_s": -4.7, "its_range_over_the_methods": [-5.1, -4.3], "free_energy_of_reaction_eV": 3.3}}}, "doubts": ["Some of these results are doubtful; see the notes after them."], "notes_on_the_results": {"doubts": ["The path's own end is only 0.20 eV under its top, so the way on to the products' lowest form may pass higher."]}}, {"cell": 3, "atoms_M_and_X": [1, 84], "chosen_for": "low products", "outcome": "The path has one saddle.", "over_the_free_gas_and_the_bare_film_eV": {"before the top": {"r²SCAN+rVV10": 0.04, "r²SCAN": 0.13, "rev-vdW-DF2": 0.09, "PBE0-D3(BJ)": 0.02}, "top": {"r²SCAN+rVV10": 2.03, "r²SCAN": 2.13, "rev-vdW-DF2": 1.99, "PBE0-D3(BJ)": 2.01}, "products": {"r²SCAN+rVV10": 0.6, "r²SCAN": 0.7, "rev-vdW-DF2": 0.62, "PBE0-D3(BJ)": 0.52}}, "barrier_eV": {"r²SCAN+rVV10": 1.99, "r²SCAN": 2.0, "rev-vdW-DF2": 1.9, "PBE0-D3(BJ)": 2.0}, "r²SCAN+rVV10": {"zero-point_energies_to_add_eV": {"before the top": 0.1, "top": 0.1, "products": 0.23}, "top's_imaginary_wavenumber_with_the_rest_of_the_film_held_per_cm": 986, "bare_film": {"M's_neighbours_Å": "O 1.64, O 1.65, Si 2.36, Si 2.42", "X's_neighbours_Å": "Si 1.63, Si 1.65", "angles_at_X_from_M_degrees": [153], "distances_Å": {"M–X": 1.65}, "Bader_charges": {"M": 1.64, "X": -1.64}, "gap_at_Γ_eV": {"r²SCAN+rVV10": 3.04, "PBE0-D3(BJ)": 4.65}}, "before the top": {"distances_Å": {"M–X": 1.65, "M–Y": 2.86, "Y–H": 0.75, "X–H": 2.9}, "Bader_charges": {"M": 1.6, "X": -1.64, "Y": 0.02, "H": -0.02}, "Y's_neighbours_Å": "H 0.75", "gap_at_Γ_eV": {"r²SCAN+rVV10": 3.03, "PBE0-D3(BJ)": 4.63}}, "top": {"distances_Å": {"M–X": 1.95, "M–Y": 1.68, "Y–H": 1.14, "X–H": 1.13}, "Bader_charges": {"M": 1.78, "X": -1.51, "Y": -0.57, "H": 0.51}, "gap_at_Γ_eV": {"r²SCAN+rVV10": 2.69, "PBE0-D3(BJ)": 4.25}}, "products": {"distances_Å": {"M–X": 3.02, "M–Y": 1.48, "Y–H": 2.95, "X–H": 0.97}, "Bader_charges": {"M": 1.65, "X": -1.46, "Y": -0.63, "H": 0.65}, "Y's_neighbours_Å": "Si 1.48", "gap_at_Γ_eV": {"r²SCAN+rVV10": 3.1, "PBE0-D3(BJ)": 4.7}}, "atoms_about_M_at_the_top_Å": "Si(M) 0.00 0.00 0.00; O 0.13 -0.64 -1.50; H(Y) 1.17 -1.06 0.59; H(H) 0.25 -1.58 1.01; O(X) -0.86 -1.36 1.10; Si -1.94 1.34 -0.45; Si 1.60 1.76 0.37; Si -1.66 -1.78 2.51; O 2.13 0.13 3.08; O -2.44 -0.46 3.00; O -0.53 -2.29 3.55; O 1.29 -3.63 2.20; O -2.66 -3.02 2.26", "rates": {"25 °C": {"log10_prefactor_per_s": 12.3, "log10_rate_once_there_per_s": -21.4, "log10_rate_at_1_bar_per_s": -28.5, "its_range_over_the_methods": [-30.2, -27.8], "free_energy_of_reaction_eV": 1.11}, "400 °C": {"log10_prefactor_per_s": 11.9, "log10_rate_once_there_per_s": -3.0, "log10_rate_at_1_bar_per_s": -9.0, "its_range_over_the_methods": [-9.8, -8.7], "free_energy_of_reaction_eV": 1.56}, "900 °C": {"log10_prefactor_per_s": 11.7, "log10_rate_once_there_per_s": 3.2, "log10_rate_at_1_bar_per_s": -2.3, "its_range_over_the_methods": [-2.8, -2.2], "free_energy_of_reaction_eV": 2.14}}}}, {"cell": 3, "atoms_M_and_X": [27, 78], "chosen_for": "a low top", "outcome": "The path has one saddle.", "over_the_free_gas_and_the_bare_film_eV": {"before the top": {"r²SCAN+rVV10": -0.07, "r²SCAN": 0.02, "rev-vdW-DF2": -0.04, "PBE0-D3(BJ)": -0.09}, "top": {"r²SCAN+rVV10": 1.97, "r²SCAN": 2.07, "rev-vdW-DF2": 1.98, "PBE0-D3(BJ)": 1.91}, "products": {"r²SCAN+rVV10": 1.21, "r²SCAN": 1.3, "rev-vdW-DF2": 1.27, "PBE0-D3(BJ)": 1.09}}, "barrier_eV": {"r²SCAN+rVV10": 2.04, "r²SCAN": 2.05, "rev-vdW-DF2": 2.02, "PBE0-D3(BJ)": 2.0}, "r²SCAN+rVV10": {"zero-point_energies_to_add_eV": {"before the top": 0.07, "top": 0.08, "products": 0.23}, "top's_imaginary_wavenumber_with_the_rest_of_the_film_held_per_cm": 1192, "bare_film": {"M's_neighbours_Å": "O 1.63, O 1.64, O 1.66, Si 2.35", "X's_neighbours_Å": "Si 1.65, Si 1.66", "angles_at_X_from_M_degrees": [121], "distances_Å": {"M–X": 1.66}, "Bader_charges": {"M": 2.34, "X": -1.63}, "gap_at_Γ_eV": {"r²SCAN+rVV10": 3.04, "PBE0-D3(BJ)": 4.65}}, "before the top": {"distances_Å": {"M–X": 1.66, "M–Y": 3.81, "Y–H": 0.75, "X–H": 2.75}, "Bader_charges": {"M": 2.3, "X": -1.63, "Y": -0.02, "H": 0.02}, "Y's_neighbours_Å": "H 0.75", "gap_at_Γ_eV": {"r²SCAN+rVV10": 3.04, "PBE0-D3(BJ)": 4.65}}, "top": {"distances_Å": {"M–X": 1.83, "M–Y": 1.75, "Y–H": 1.16, "X–H": 1.12}, "Bader_charges": {"M": 2.51, "X": -1.54, "Y": -0.57, "H": 0.55}, "gap_at_Γ_eV": {"r²SCAN+rVV10": 2.75, "PBE0-D3(BJ)": 4.34}}, "products": {"distances_Å": {"M–X": 2.27, "M–Y": 1.5, "Y–H": 2.39, "X–H": 0.97}, "Bader_charges": {"M": 2.76, "X": -1.46, "Y": -0.65, "H": 0.66}, "Y's_neighbours_Å": "Si 1.50", "gap_at_Γ_eV": {"r²SCAN+rVV10": 2.64, "PBE0-D3(BJ)": 4.23}}, "atoms_about_M_at_the_top_Å": "Si(M) 0.00 0.00 0.00; O -0.05 0.26 1.61; O -0.97 1.13 -0.77; H(Y) 0.77 -1.57 -0.06; O(X) -1.28 -1.31 -0.17; H(H) -0.34 -1.91 -0.09; Si 2.04 0.88 -0.62; Si -1.62 1.16 -2.24; Si -2.91 -1.19 0.14; O -3.02 0.19 0.97; O -1.29 -0.27 -2.96; O 3.37 -1.76 1.08; O -3.72 -1.01 -1.24", "rates": {"25 °C": {"log10_prefactor_per_s": 11.7, "log10_rate_once_there_per_s": -22.9, "log10_rate_at_1_bar_per_s": -27.1, "its_range_over_the_methods": [-28.7, -26.0], "free_energy_of_reaction_eV": 1.73}, "400 °C": {"log10_prefactor_per_s": 11.3, "log10_rate_once_there_per_s": -4.0, "log10_rate_at_1_bar_per_s": -8.2, "its_range_over_the_methods": [-8.9, -7.8], "free_energy_of_reaction_eV": 2.18}, "900 °C": {"log10_prefactor_per_s": 11.1, "log10_rate_once_there_per_s": 2.3, "log10_rate_at_1_bar_per_s": -1.8, "its_range_over_the_methods": [-2.2, -1.5], "free_energy_of_reaction_eV": 2.78}}}}, {"cell": 3, "atoms_M_and_X": [29, 93], "chosen_for": "being typical", "outcome": "The path has one saddle.", "over_the_free_gas_and_the_bare_film_eV": {"before the top": {"r²SCAN+rVV10": -0.09, "r²SCAN": 0.0, "rev-vdW-DF2": -0.09, "PBE0-D3(BJ)": -0.11}, "top": {"r²SCAN+rVV10": 2.77, "r²SCAN": 2.87, "rev-vdW-DF2": 2.72, "PBE0-D3(BJ)": 2.68}, "products": {"r²SCAN+rVV10": 1.66, "r²SCAN": 1.76, "rev-vdW-DF2": 1.61, "PBE0-D3(BJ)": 1.58}}, "barrier_eV": {"r²SCAN+rVV10": 2.86, "r²SCAN": 2.87, "rev-vdW-DF2": 2.8, "PBE0-D3(BJ)": 2.79}, "r²SCAN+rVV10": {"zero-point_energies_to_add_eV": {"before the top": 0.05, "top": 0.13, "products": 0.25}, "top's_imaginary_wavenumber_with_the_rest_of_the_film_held_per_cm": 652, "bare_film": {"M's_neighbours_Å": "O 1.61, O 1.63, O 1.64, Si 2.33", "X's_neighbours_Å": "Si 1.63, Si 1.63", "angles_at_X_from_M_degrees": [146], "distances_Å": {"M–X": 1.63}, "Bader_charges": {"M": 2.58, "X": -1.65}, "gap_at_Γ_eV": {"r²SCAN+rVV10": 3.04, "PBE0-D3(BJ)": 4.65}}, "before the top": {"distances_Å": {"M–X": 1.63, "M–Y": 4.1, "Y–H": 0.74, "X–H": 2.48}, "Bader_charges": {"M": 2.44, "X": -1.65, "Y": -0.01, "H": 0.01}, "Y's_neighbours_Å": "H 0.74", "gap_at_Γ_eV": {"r²SCAN+rVV10": 3.03, "PBE0-D3(BJ)": 4.64}}, "top": {"distances_Å": {"M–X": 1.86, "M–Y": 1.66, "Y–H": 1.26, "X–H": 1.06}, "Bader_charges": {"M": 2.55, "X": -1.55, "Y": -0.61, "H": 0.6}, "gap_at_Γ_eV": {"r²SCAN+rVV10": 2.9, "PBE0-D3(BJ)": 4.52}}, "products": {"distances_Å": {"M–X": 2.69, "M–Y": 1.48, "Y–H": 3.24, "X–H": 0.97}, "Bader_charges": {"M": 2.43, "X": -1.48, "Y": -0.66, "H": 0.67}, "Y's_neighbours_Å": "Si 1.48", "gap_at_Γ_eV": {"r²SCAN+rVV10": 3.03, "PBE0-D3(BJ)": 4.65}}, "atoms_about_M_at_the_top_Å": "Si(M) 0.00 0.00 0.00; O 0.96 -1.11 0.72; H(Y) -0.41 -1.21 -1.06; O -0.05 1.07 1.30; O(X) -1.86 -0.04 -0.12; H(H) -1.58 -0.82 -0.78; Si 0.61 1.27 -1.84; O 0.06 0.39 -3.11; Si -3.36 0.73 -0.05; O 1.89 -2.99 -1.42; O -3.12 2.11 0.75; O 0.28 -2.36 -3.40; O -4.26 -0.37 0.73", "rates": {"25 °C": {"log10_prefactor_per_s": 9.8, "log10_rate_once_there_per_s": -38.5, "log10_rate_at_1_bar_per_s": -41.4, "its_range_over_the_methods": [-43.1, -39.9], "free_energy_of_reaction_eV": 2.2}, "400 °C": {"log10_prefactor_per_s": 9.9, "log10_rate_once_there_per_s": -11.5, "log10_rate_at_1_bar_per_s": -14.7, "its_range_over_the_methods": [-15.4, -14.0], "free_energy_of_reaction_eV": 2.67}, "900 °C": {"log10_prefactor_per_s": 9.8, "log10_rate_once_there_per_s": -2.5, "log10_rate_at_1_bar_per_s": -5.6, "its_range_over_the_methods": [-6.0, -5.2], "free_energy_of_reaction_eV": 3.3}}}}], "run_times": ["r²SCAN+rVV10 relaxation of the film alone, in VASP, 3 runs (110 atoms): 192 to 316 s each on 16 vCPUs (AMD EPYC, Intel Xeon).", "a search for the reaction's paths with the learned potential PET-MAD and D3(BJ), 3 runs (112 atoms): 2,139 to 2,920 s each on 8 vCPUs (Intel Xeon).", "r²SCAN+rVV10 search for the saddle and its two sides, in VASP, with the learned potential PET-MAD choosing the steps, 6 runs (112 atoms): 1,259 to 10,183 s each on 16 vCPUs (AMD EPYC, Intel Xeon).", "r²SCAN+rVV10 relaxation of the products, in VASP, with the learned potential PET-MAD choosing the steps, 6 runs (112 atoms): 222 to 786 s each on 16 vCPUs (AMD EPYC, Intel Xeon).", "single points in r²SCAN+rVV10, then rev-vdW-DF2, then r²SCAN, then PBE0-D3(BJ), in VASP, 22 runs (2 to 112 atoms): 162 to 2,313 s each on 16 vCPUs (AMD EPYC, Intel Xeon).", "r²SCAN+rVV10 vibrations of the reacting atoms, by finite differences, in VASP, 24 runs (110 to 112 atoms): 581 to 1,694 s each on 16 vCPUs (AMD EPYC, Intel Xeon).", "r²SCAN+rVV10 single points with no spin, opposed spins and as a triplet, in VASP, 12 runs (112 atoms): 414 to 1,617 s each on 16 vCPUs (AMD EPYC, Intel Xeon).", "r²SCAN+rVV10 relaxation of the film once the gas is taken out, in VASP, with the learned potential PET-MAD choosing the steps, 6 runs (110 atoms): 172 to 347 s each on 16 vCPUs (AMD EPYC, Intel Xeon).", "r²SCAN+rVV10 relaxation and vibrations of the free gas, in VASP (2 atoms): 198 s on 16 vCPUs (AMD EPYC)."]}